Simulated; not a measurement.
{"series": "Responses to fields and strains: GaN with 8 X on cation sites and 8 Hf on cation sites, in a cell of 48 formula units, as a film at +2% strain", "what_changes": "the element X", "about": "These values are gathered from the members' own records, and the series may have further members that aren't given here. A pair of members is compared in the methods that have both. The methods disagree on it if two put it in opposite orders, each by more than any stated margin, and it's otherwise too close to tell if one is within that margin. Signs are counted likewise. A percentage is null where the mean size is within the margin. Agreement between methods doesn't show that they're right.", "quantities": [{"quantity": "the wurtzite phase's static permittivity along c", "methods_and_checks": ["DFT, for one domain at 0 K, from structures that the learned potential PET-MAD proposed. Each functional has its own relaxations. Against measurements, the static permittivity of stress-free cells in r²SCAN+rVV10 had errors of +0 to +1% (2 values) in GaN."], "members": [{"member": "Mg", "r²SCAN+rVV10": 13.69, "r²SCAN": 13.57, "PBEsol": 14.56, "LDA": 14.28}, {"member": "Ca", "r²SCAN+rVV10": 14.41, "r²SCAN": 14.62, "PBEsol": 15.45, "LDA": 14.91}, {"member": "Zn", "r²SCAN+rVV10": 15.09, "r²SCAN": 15.02, "PBEsol": 16.33, "LDA": 15.96}], "agreement": {"margin": 0.05, "all methods": {"on_each_member's_sign": {"agree": 3, "disagree": 0}, "on_each_pair's_order": {"agree": 3, "disagree": 0}}, "r²SCAN against r²SCAN+rVV10": {"on_each_member's_sign": {"agree": 3, "disagree": 0}, "on_each_pair's_order": {"agree": 3, "disagree": 0}, "mean_difference": 0.00667, "mean_absolute_difference_as_percent_of_the_mean_size": 0.9, "mean_absolute_difference_in_changes_between_members_as_percent_of_their_mean_size": 23.6}, "PBEsol against r²SCAN+rVV10": {"on_each_member's_sign": {"agree": 3, "disagree": 0}, "on_each_pair's_order": {"agree": 3, "disagree": 0}, "mean_difference": 1.05, "mean_absolute_difference_as_percent_of_the_mean_size": 7.3, "mean_absolute_difference_in_changes_between_members_as_percent_of_their_mean_size": 26.4}, "LDA against r²SCAN+rVV10": {"on_each_member's_sign": {"agree": 3, "disagree": 0}, "on_each_pair's_order": {"agree": 3, "disagree": 0}, "mean_difference": 0.653, "mean_absolute_difference_as_percent_of_the_mean_size": 4.5, "mean_absolute_difference_in_changes_between_members_as_percent_of_their_mean_size": 26.4}}}, {"quantity": "the wurtzite phase's e33, in C/m²", "methods_and_checks": ["DFT, for one domain at 0 K, from structures that the learned potential PET-MAD proposed. Each functional has its own relaxations. This quantity wasn't checked against measurements in GaN."], "members": [{"member": "Mg", "r²SCAN+rVV10": 2.34, "r²SCAN": 2.19, "PBEsol": 2.3, "LDA": 2.46}, {"member": "Ca", "r²SCAN+rVV10": 1.9, "r²SCAN": 1.77, "PBEsol": 1.92, "LDA": 2.06}, {"member": "Zn", "r²SCAN+rVV10": 2.24, "r²SCAN": 2.1, "PBEsol": 2.27, "LDA": 2.41}], "agreement": {"margin": 0.015, "all methods": {"on_each_member's_sign": {"agree": 3, "disagree": 0}, "on_each_pair's_order": {"agree": 3, "disagree": 0}}, "r²SCAN against r²SCAN+rVV10": {"on_each_member's_sign": {"agree": 3, "disagree": 0}, "on_each_pair's_order": {"agree": 3, "disagree": 0}, "mean_difference": -0.14, "mean_absolute_difference_as_percent_of_the_mean_size": 6.5, "mean_absolute_difference_in_changes_between_members_as_percent_of_their_mean_size": 4.5}, "PBEsol against r²SCAN+rVV10": {"on_each_member's_sign": {"agree": 3, "disagree": 0}, "on_each_pair's_order": {"agree": 3, "disagree": 0}, "mean_difference": 0.00333, "mean_absolute_difference_as_percent_of_the_mean_size": 1.4, "mean_absolute_difference_in_changes_between_members_as_percent_of_their_mean_size": 15.9}, "LDA against r²SCAN+rVV10": {"on_each_member's_sign": {"agree": 3, "disagree": 0}, "on_each_pair's_order": {"agree": 3, "disagree": 0}, "mean_difference": 0.15, "mean_absolute_difference_as_percent_of_the_mean_size": 6.9, "mean_absolute_difference_in_changes_between_members_as_percent_of_their_mean_size": 11.4}}}, {"quantity": "the wurtzite phase's d33 with its plane clamped, in pm/V", "methods_and_checks": ["DFT, for one domain at 0 K, from structures that the learned potential PET-MAD proposed. Each functional has its own relaxations. This quantity wasn't checked against measurements in GaN."], "members": [{"member": "Mg", "r²SCAN+rVV10": 11.33, "r²SCAN": 10.5, "PBEsol": 11.89, "LDA": 12.15}, {"member": "Ca", "r²SCAN+rVV10": 9.99, "r²SCAN": 9.33, "PBEsol": 10.81, "LDA": 11.06}, {"member": "Zn", "r²SCAN+rVV10": 9.63, "r²SCAN": 9.01, "PBEsol": 10.42, "LDA": 10.35}], "agreement": {"margin": 0.05, "all methods": {"on_each_member's_sign": {"agree": 3, "disagree": 0}, "on_each_pair's_order": {"agree": 3, "disagree": 0}}, "r²SCAN against r²SCAN+rVV10": {"on_each_member's_sign": {"agree": 3, "disagree": 0}, "on_each_pair's_order": {"agree": 3, "disagree": 0}, "mean_difference": -0.703, "mean_absolute_difference_as_percent_of_the_mean_size": 6.8, "mean_absolute_difference_in_changes_between_members_as_percent_of_their_mean_size": 12.4}, "PBEsol against r²SCAN+rVV10": {"on_each_member's_sign": {"agree": 3, "disagree": 0}, "on_each_pair's_order": {"agree": 3, "disagree": 0}, "mean_difference": 0.723, "mean_absolute_difference_as_percent_of_the_mean_size": 7.0, "mean_absolute_difference_in_changes_between_members_as_percent_of_their_mean_size": 15.3}, "LDA against r²SCAN+rVV10": {"on_each_member's_sign": {"agree": 3, "disagree": 0}, "on_each_pair's_order": {"agree": 3, "disagree": 0}, "mean_difference": 0.87, "mean_absolute_difference_as_percent_of_the_mean_size": 8.4, "mean_absolute_difference_in_changes_between_members_as_percent_of_their_mean_size": 20.6}}}, {"quantity": "the wurtzite phase's thickness coupling kt², in %", "methods_and_checks": ["DFT, for one domain at 0 K, from structures that the learned potential PET-MAD proposed. Each functional has its own relaxations. This quantity wasn't checked against measurements in GaN."], "members": [{"member": "Mg", "r²SCAN+rVV10": 17.9, "r²SCAN": 16.1, "PBEsol": 17.5, "LDA": 19.1}, {"member": "Ca", "r²SCAN+rVV10": 13.0, "r²SCAN": 11.3, "PBEsol": 13.2, "LDA": 14.7}, {"member": "Zn", "r²SCAN+rVV10": 13.9, "r²SCAN": 12.4, "PBEsol": 14.1, "LDA": 15.0}], "agreement": {"margin": 0.15, "all methods": {"on_each_member's_sign": {"agree": 3, "disagree": 0}, "on_each_pair's_order": {"agree": 3, "disagree": 0}}, "r²SCAN against r²SCAN+rVV10": {"on_each_member's_sign": {"agree": 3, "disagree": 0}, "on_each_pair's_order": {"agree": 3, "disagree": 0}, "mean_difference": -1.67, "mean_absolute_difference_as_percent_of_the_mean_size": 11.2, "mean_absolute_difference_in_changes_between_members_as_percent_of_their_mean_size": 6.1}, "PBEsol against r²SCAN+rVV10": {"on_each_member's_sign": {"agree": 3, "disagree": 0}, "on_each_pair's_order": {"agree": 3, "disagree": 0}, "mean_difference": 0.0, "mean_absolute_difference_as_percent_of_the_mean_size": 1.8, "mean_absolute_difference_in_changes_between_members_as_percent_of_their_mean_size": 12.2}, "LDA against r²SCAN+rVV10": {"on_each_member's_sign": {"agree": 3, "disagree": 0}, "on_each_pair's_order": {"agree": 3, "disagree": 0}, "mean_difference": 1.33, "mean_absolute_difference_as_percent_of_the_mean_size": 8.9, "mean_absolute_difference_in_changes_between_members_as_percent_of_their_mean_size": 12.2}}}, {"quantity": "the wurtzite phase's C33, in GPa", "methods_and_checks": ["DFT, for one domain at 0 K, from structures that the learned potential PET-MAD proposed. Each functional has its own relaxations. Against measurements, the stiffness of stress-free cells in r²SCAN+rVV10 had errors of −2 to +5% (5 values) in GaN."], "members": [{"member": "Mg", "r²SCAN+rVV10": 206.0, "r²SCAN": 209.0, "PBEsol": 193.0, "LDA": 203.0}, {"member": "Ca", "r²SCAN+rVV10": 190.0, "r²SCAN": 190.0, "PBEsol": 177.0, "LDA": 187.0}, {"member": "Zn", "r²SCAN+rVV10": 233.0, "r²SCAN": 233.0, "PBEsol": 218.0, "LDA": 233.0}], "agreement": {"margin": 1.5, "all methods": {"on_each_member's_sign": {"agree": 3, "disagree": 0}, "on_each_pair's_order": {"agree": 3, "disagree": 0}}, "r²SCAN against r²SCAN+rVV10": {"on_each_member's_sign": {"agree": 3, "disagree": 0}, "on_each_pair's_order": {"agree": 3, "disagree": 0}, "mean_difference": 1.0, "mean_absolute_difference_as_percent_of_the_mean_size": 0.5, "mean_absolute_difference_in_changes_between_members_as_percent_of_their_mean_size": 7.0}, "PBEsol against r²SCAN+rVV10": {"on_each_member's_sign": {"agree": 3, "disagree": 0}, "on_each_pair's_order": {"agree": 3, "disagree": 0}, "mean_difference": -13.7, "mean_absolute_difference_as_percent_of_the_mean_size": 6.5, "mean_absolute_difference_in_changes_between_members_as_percent_of_their_mean_size": 4.7}, "LDA against r²SCAN+rVV10": {"on_each_member's_sign": {"agree": 3, "disagree": 0}, "on_each_pair's_order": {"agree": 3, "disagree": 0}, "mean_difference": -2.0, "mean_absolute_difference_as_percent_of_the_mean_size": 1.0, "mean_absolute_difference_in_changes_between_members_as_percent_of_their_mean_size": 7.0}}}]}